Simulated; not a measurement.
{"formula": "BaYCoMnO5", "space_group": "Pm", "property": "surface energy and work function", "of": {"face": "(0 0 1)", "terminations": ["Ba, with O at 0.09 Å beneath it as cut", "Co, with 2 O at 0.35 Å beneath it as cut"]}, "method": {"name": "r²SCAN on a slab", "program": "dft", "known_error": "In our r²SCAN tests on four faces of Fe and Ni, work functions were 0.25 to 1.0 eV too low, and Fe's mean surface energy matched measurement; other magnets' are untested."}, "notes": ["The slab was started in the crystal's magnetic order, and no other was tried at the face.", "The surface stress is rough: in our test on one face of a metal, it went from 0.8 to 1.9 N/m with the mesh and the thickness.", "The moments are sizes, for each element's outermost atoms, however deep those lie. Each is within a sphere whose radius is about 0.4 of its atom's shortest bond, so a change in that bond at the face changes the value by that alone.", "The cut breaks 26.5 Ba–O (2.96 to 3.04 Å) and 6.6 Co–O (2.02 Å) bonds per nm², for the two new faces together.", "The slab's two sides differ, so its energy and stress are their means, and any pair of numbers is in the order of the terminations.", "In r²SCAN+U (U = 2.3 eV on Co and 1.7 eV on Mn) the crystal is a metal. Here it's relaxed and cut without the U, which our slabs keep only for closed shells, or for magnets with a clear gap. The slab's d or f electrons may still have settled in other orbitals than the crystal's, which isn't checked directly.", "The slab's atoms weren't shaken in DFT, so any distortion that orders the orbitals at the face may have been missed. In our tests with a U on six faces whose ions have a choice of orbitals, shaking lowered two surface energies, by 12 and 23%.", "The slab is bare and stoichiometric. A learned potential (PET-OMat) chose its cut and starting positions, from which r²SCAN relaxed it, with its middle held. A reconstruction may have been missed, and no other thickness was tried.", "The remaining notes are on the crystal's structure and ground state.", "Without a U, r²SCAN can turn an insulating oxide or halide with moments into a metal.", "r²SCAN can give a metal moments that are too large, or that the real one lacks, and can choose the wrong order.", "r²SCAN puts the magnetic metals Cr, Fe and Co too low in energy beside many of their compounds, so this crystal's energy above the hull may be too high."], "caution": "The crystal's structure or ground state is in some doubt; see the notes after the results.", "structure": {"cell": {"a": 3.906, "b": 3.865, "c": 7.52, "beta": 90.08}, "sites": [["Ba", "1a", 0, 0, 0], ["Y", "1a", 0.0063, 0, 0.4844], ["Co", "1b", 0.5018, 0.5, 0.2568], ["Mn", "1b", 0.5052, 0.5, 0.7246], ["O", "1a", 0.5053, 0, 0.6794], ["O", "1a", 0.5061, 0, 0.307], ["O", "1b", 0.0055, 0.5, 0.6771], ["O", "1b", 0.0108, 0.5, 0.2987], ["O", "1b", 0.5104, 0.5, 0.9878]], "relaxed_in": "r²SCAN", "starting_structure": "a calculated one from the Materials Project", "slab": {"atoms": 36, "thickness_A": 15.0, "surface_cell": {"a": 3.86, "b": 7.81, "gamma": 90.0}}}, "values": {"mean_surface_energy_J_per_m2": 0.86, "work_function_eV": [1.9, 4.38], "mean_tensile_surface_stress_averaged_over_directions_N_per_m": 1.7, "outer_atoms_move_out_from_slab_middle_A": [{"Ba": -0.14}, {"Co": -0.11}], "moment_within_spheres_of_topmost_atoms_μB": [{"Mn": 3.43, "Co": 2.15}, {"Mn": 3.31, "Co": 2.32}], "their_moment_within_spheres_in_the_crystal_μB": [{"Mn": 3.39, "Co": 2.17}, {"Mn": 3.39, "Co": 2.17}]}, "ground_state": {"method": "r²SCAN", "program": "dft", "energy_above_hull_meV_per_atom": 70, "magnetic_order": "ferrimagnetic", "kind_of_order_is_decided_in_this_method": false}, "notes_on_the_results": {"notes": ["Another cut of this face gives 0.93 J/m², as the mean of its two sides.", "The remaining notes are on the crystal's structure and ground state.", "The crystal's structure is within 0.1 Å of space group P4mm.", "The crystal's relaxation began in space group Pm with 18 atoms in the primitive cell, and ended within 0.03 Å of a smaller cell in that group.", "Another structure of this formula, one from the Materials Project in space group P4/nmm, lies 26 meV per atom below the crystal.", "The magnetic order is undecided, since the lowest states are too close to rank with confidence."]}, "run_times": {"this_property": ["The learned potential PET-OMat, first guess at the structure, which DFT may not use (18 atoms): 7 s on 4 vCPUs (Intel Xeon).", "The learned potential PET-OMat, screening and relaxations of candidate slabs, 4 runs: from 38 s (at most 96 atoms, 1 face) to 3.7 min (at most 96 atoms, 12 faces) on 16 vCPUs (AMD EPYC), summing to 7.3 min.", "r²SCAN relaxation in a fixed cell, 5 runs (spin-polarised, cell with vacuum): from 99 s (36 atoms, 50 k-points, 5 steps) to 13 min (54 atoms, 25 k-points, 7 steps) on 16 vCPUs, summing to 26 min.", "r²SCAN single point, 8 runs (spin-polarised): from 74 s (36 atoms, 98 k-points, cell with vacuum) to 8.1 min (54 atoms, 49 k-points, cell with vacuum) on 16 vCPUs, summing to 33 min.", "Together these used 18 vCPU-hours.", "These runs were for 5 cuts of its faces together."]}}